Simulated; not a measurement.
{"series": "Guests put into the same voids of amorphous W₆₄B₂₀N₁₆, in which only the guest changes", "guest": "La", "host": "amorphous W₆₄B₂₀N₁₆", "what": "One extra La atom, put in turn into each cell's roomiest void and the roomiest that lies 4.5 Å or more from that, and the lowest way that was found out of the place in which it comes to rest. That can be the site of a host atom, which it has pushed away. These are single hops, often uphill or with neighbours moving too, and not a path across the film.", "method": "Plane-wave PAW DFT in our DFT code, in neutral cells at the host's own lattice, with a Gaussian smearing of 0.1 eV and no vibrational terms. r²SCAN relaxed the atoms to about 0.025 eV/Å, and ran climbing-image elastic bands to 0.06, at the one k-point (¼, ¼, ¼) and without the program's default test that a top has only one unstable direction. Its energies are single points with a search for lower electronic states, on a shifted 2×2×2 mesh, with a smooth cutoff centred on 510 eV, and are extrapolated to no smearing. PBEsol and RPBE have the same structures, scaled to the host's volume in that functional, with no relaxation or search of their own, so a very low barrier can come out negative. They start from r²SCAN's state, or for a foreign guest from V to Ni afresh, with a moment on it.", "search": "The learned potential PET-MAD-S 1.6 let the guest fall, up to six times, to any lower state that it found within 2 Å or behind a barrier under 0.3 eV. It then pulled it in up to 16 directions until it rested in a well 2 Å or more away, and relaxed up to six of those paths. r²SCAN ran up to four of the lowest. From r²SCAN's start, another learned potential then made bands to up to 32 points around the guest, and r²SCAN ran up to three of the lowest. Where r²SCAN met a lower start, both searches proposed again from there, for up to six rounds in all. r²SCAN's lowest band from the last start that moves the guest 1.8 Å or more is given, with any that ends in a well preferred.", "definitions": "The solution energy is the cell's with the guest, less the host's and that of an atom of the guest's element. Where the host relaxed to a lower state once the guest was taken out, that state is the reference (host_settled_by_eV). The barrier is the path's top over its start, and the top over the element is the sum of those two. Any settling of the glass along the path counts in its top and end. Where the guest's resting place includes the chief moves of a still lower state, which the same cell reached once a guest was taken out in another run, that one is the reference (host_settled_in_another_run_by_eV). An element's reference is its crystal, relaxed in each functional: double hexagonal close-packed La. A rate is (kT/h) exp(−barrier/kT), with that prefactor assumed, for a guest that is already at the start. It ignores the hop back, and so is no rate of diffusion. Neighbours lie within 0.45 Å of the sum of the two covalent radii. Charges and volumes are Bader's, and are null where the program warned of unstable basins at or beside the guest, and for Be, whose charges proved erratic. Moments are Hirshfeld's, and in a host that is otherwise no magnet a small one on the cell alone may be an artefact. atoms_near lists those within 3.6 Å of the guest, by their x, y and z from it in Å. band is at the one k-point, and gives each image's distance of the guest from its start in Å, and its energy in eV. Of the other bands, an unfinished one was usually stopped as too high, so its top is no saddle, and one to no well ends under 0.05 eV below its top. band's_warnings are the program's own codes. estimated_change_at_a_relaxed_volume_eV comes from the pressures and the bulk modulus, and isn't included in any value.", "lab_check": "This missed its check. It rests on three loose measurements of Cu's activation energy, with a mark of 25% on average. The last probably includes the energy of solution, and our mean top over the element is 58% under it. We found no value that we could use for amorphous Ta–N, Ta–Si–N, Ti–Si–N, W–N or a carbide. In 32 scored cases in metallic glasses the same barrier was on average 53% off, and too low in all. So these single hops' barriers and rates shouldn't be taken for those of long-range diffusion. No solution energy was checked.", "known_errors": "Sites differ, so in nitrides and carbides a case's mean solution energy has a standard error of about 0.24 eV (34% of its typical size), and its mean barrier one of 0.23 eV (18%). In other hosts those are 0.16 eV (26%) and 0.18 eV (16%). A missed path leaves a barrier too high, and a missed site leaves a solution energy too high and usually its barrier too low. A settling of the glass that no run exposed counts as binding, and leaves a solution energy too low. The later rounds of the search lowered the first round's top by over 0.1 eV in 161 of 791 voids. In 5% of hops the motion across the top is chiefly the host's, so the barrier of the guest's own step may differ. In 15 cases, a search twice as hard from another seed moved 90 solution energies by a mean of 0.24 eV (31% of their mean size): 22 down and 14 up by over 0.1 eV, and at worst by 2.0. It moved 88 barriers by a mean of 0.29 eV (22% of their mean size): 22 down and 24 up by over 0.1 eV, and at worst by 2.5. It moved those 15 cases' mean barriers by a mean of 0.16 eV (12% of their mean size). Going from the one k-point to the mesh moved 1309 barriers of voids and vacancies by a mean of 0.05 eV (5% of their mean size), and a 3×3×3 mesh then moved 16 voids' barriers by a mean of 0.02 eV (1% of their mean size). VASP's r²SCAN, on the same structures, differed from 23 barriers by a mean of 0.005 eV (0.5% of their mean size). The test of a top's order left 13 voids' barriers unchanged, 12 of them in metallic glasses. Three more, in trial cells of nitrides, gave no comparison, as the repeat found a lower start. No larger cell was tried.", "the_host": {"cells": "3 periodic cells with no surface, chosen from four or five for a low energy and no strong Bragg peak, though so small a cell can be partly ordered or demixed. Learned potentials quenched them from the melt (NEP89, under 1 GPa, at about 10 and 200 K/ps; PET-MAD-S 1.6 at about 400 K/ps), with springs to keep hot anions from pairing. The learned PET-MAD-S 1.6 annealed each briefly and kept whichever of 630 or more local disturbances, swaps of unlike atoms among them, lowered it, and r²SCAN relaxed it to about zero stress. Such a glass can still settle further, and a deposited film can be more porous, less pure or crystalline.", "atoms_in_a_cell": {"B": 22, "N": 18, "W": 70}, "in_r²SCAN_without_spin": {"density_g_cm3": 16.06, "one_cell's_rough_bulk_modulus_GPa": 290, "states_at_the_Fermi_level_per_eV_and_atom": 0.43, "mean_Bader_charges_e": {"B": -0.95, "N": -1.54, "W": 0.7}}}, "over_the_voids": {"solution_energy_eV": {"count": 6, "mean": {"r²SCAN": 0.34, "PBEsol": 0.22, "RPBE": 0.43}, "r²SCAN's_range": [-1.75, 1.76], "r²SCAN's_standard_error": 0.53, "methods'_agreement_beyond_0.05_eV": {"on_each_member's_sign": {"agree": 5, "disagree": 0, "too_close_to_tell": 1}, "on_each_pair's_order": {"agree": 14, "disagree": 0, "too_close_to_tell": 1}}}, "barrier_eV": {"count": 3, "mean": {"r²SCAN": 2.14, "PBEsol": 2.28, "RPBE": 1.97}, "r²SCAN's_range": [0.97, 2.94], "r²SCAN's_standard_error": 0.6, "methods'_agreement_beyond_0.05_eV": {"on_each_member's_sign": {"agree": 3, "disagree": 0}, "on_each_pair's_order": {"agree": 3, "disagree": 0}}}, "top_over_the_element_eV": {"count": 3, "mean": {"r²SCAN": 3.29, "PBEsol": 3.16, "RPBE": 3.17}, "r²SCAN's_range": [2.44, 4.25], "r²SCAN's_standard_error": 0.53, "methods'_agreement_beyond_0.05_eV": {"on_each_member's_sign": {"agree": 3, "disagree": 0}, "on_each_pair's_order": {"agree": 3, "disagree": 0}}}}, "voids": [{"cell": 1, "took_the_site_of_a_host_atom": "W", "solution_energy_eV": {"r²SCAN": 0.23, "PBEsol": 0.01, "RPBE": 0.47}, "barrier_eV": {"r²SCAN": 2.94, "PBEsol": 2.98, "RPBE": 2.64}, "top_over_the_element_eV": {"r²SCAN": 3.18, "PBEsol": 2.99, "RPBE": 3.11}, "end_over_start_eV": {"r²SCAN": 2.44, "PBEsol": 2.56, "RPBE": 2.23}, "log10_of_the_hop's_rate_per_s": {"100 °C": {"r²SCAN": -26.9, "PBEsol": -27.4, "RPBE": -22.8, "spread": 4.6}, "400 °C": {"r²SCAN": -8.9, "PBEsol": -9.2, "RPBE": -6.6, "spread": 2.6}}, "host_settled_in_another_run_by_eV": {"r²SCAN": 0.1}, "in_r²SCAN": {"start's_distance_from_the_void_Å": 2.0, "at_the_start": {"neighbours": {"N": {"count": 4, "shortest_Å": 2.32, "mean_Å": 2.47}, "W": {"count": 14, "shortest_Å": 2.77, "mean_Å": 3.33}}, "charge_e": 1.35, "volume_Å³": 17.3, "moment_μB": 0.0, "atoms_near": "N 2.01 0.37 1.10; N -1.91 0.41 1.49; N 0.26 2.46 -0.32; N -0.31 -2.13 1.48; W -0.84 -1.55 -2.14; W 1.70 -0.26 -2.26; W -0.83 2.34 1.59; W -2.36 -1.55 0.89; W 2.03 -1.68 1.79; W 1.87 2.41 1.00; W -1.65 2.69 -1.20; W -0.80 0.91 -3.27; W 1.25 2.47 -2.16; W -0.51 -3.50 -0.12"}, "host_atoms_displaced_over_1_Å_at_the_start": {"B": 4, "N": 3, "W": 3}, "rise_in_the_cell's_pressure_on_insertion_GPa": 5.23, "estimated_change_at_a_relaxed_volume_eV": {"solution_energy": -0.4, "barrier": -0.23}, "at_the_top": {"neighbours": {"B": {"count": 1, "shortest_Å": 2.67, "mean_Å": 2.67}, "N": {"count": 4, "shortest_Å": 2.36, "mean_Å": 2.44}, "W": {"count": 16, "shortest_Å": 2.7, "mean_Å": 3.52}}, "charge_e": 1.38, "volume_Å³": 16.8, "moment_μB": 0.0, "atoms_near": "N 1.27 0.00 -1.98; N -1.20 -2.09 -0.32; N -2.35 0.52 -0.54; N -0.99 1.85 1.39; B 0.87 -0.89 2.36; W -1.22 -1.55 1.85; W 1.48 -1.99 -1.47; W 1.45 2.04 -1.46; W -1.33 2.55 -0.46; W 2.84 1.05 0.66; W -2.66 -1.20 -1.57; W -0.66 0.81 3.19; W 0.78 2.96 1.45; N -0.38 2.51 -2.32; B 3.28 -1.02 0.00"}, "moving_most_across_the_top": "W, 2.9 Å from the guest", "at_the_end": {"neighbours": {"B": {"count": 2, "shortest_Å": 2.55, "mean_Å": 2.85}, "N": {"count": 4, "shortest_Å": 2.36, "mean_Å": 2.5}, "W": {"count": 13, "shortest_Å": 2.69, "mean_Å": 3.31}}, "charge_e": 1.35, "volume_Å³": 16.6, "moment_μB": 0.0}, "jump_Å": 2.29, "neighbours_left_behind": 9, "other_atoms_that_moved_over_1_Å": ["W 1.8", "N 1.2"], "band": [[0.0, 0.0], [0.1, 0.17], [0.3, 1.05], [0.3, 1.19], [0.7, 1.72], [1.2, 2.52], [1.3, 2.92], [1.8, 2.93], [2.0, 2.95], [2.2, 2.71], [2.3, 2.61]], "band's_warnings": ["neb_end_point"], "other_bands'_tops_eV": ["2.95"], "moved_with_spin": false, "rise_in_the_cell's_pressure_from_start_to_top_GPa": 1.34}}, {"cell": 1, "no_barrier": "The search confirmed no path to another well. That sets no bound on its barrier.", "solution_energy_eV": {"PBEsol": 0.94, "RPBE": 0.76}, "in_r²SCAN": {"start's_distance_from_the_void_Å": 2.0, "at_the_start": {"neighbours": {"N": {"count": 6, "shortest_Å": 2.46, "mean_Å": 2.62}, "W": {"count": 14, "shortest_Å": 2.93, "mean_Å": 3.5}}, "charge_e": 1.62, "volume_Å³": 17.7, "moment_μB": 0.0, "atoms_near": "N 2.25 -0.13 -0.98; N 0.77 2.08 -1.08; N 0.66 -2.43 0.23; N -0.15 0.83 2.45; N -1.26 -1.80 -1.65; W 2.36 1.73 0.13; N -2.04 2.10 0.10; W -1.88 -2.28 0.27; W -1.12 2.16 -1.84; W -2.15 0.25 2.38; W 1.99 -2.21 -1.33; W 0.20 -2.41 2.26; W -3.32 0.59 -0.43; W 1.61 1.83 2.63"}, "host_atoms_displaced_over_1_Å_at_the_start": {"B": 3, "N": 1, "W": 3}, "rise_in_the_cell's_pressure_on_insertion_GPa": 7.13, "estimated_change_at_a_relaxed_volume_eV": {"solution_energy": -0.77}}}, {"cell": 2, "took_the_site_of_a_host_atom": "W", "no_barrier": "The search confirmed no path to another well. That sets no bound on its barrier.", "solution_energy_eV": {"r²SCAN": -0.39, "PBEsol": -0.46, "RPBE": -0.22}, "host_settled_in_another_run_by_eV": {"r²SCAN": 0.15}, "in_r²SCAN": {"start's_distance_from_the_void_Å": 1.3, "at_the_start": {"neighbours": {"B": {"count": 2, "shortest_Å": 2.76, "mean_Å": 2.9}, "N": {"count": 3, "shortest_Å": 2.47, "mean_Å": 2.75}, "W": {"count": 17, "shortest_Å": 3.03, "mean_Å": 3.5}}, "charge_e": 1.46, "volume_Å³": 18.8, "moment_μB": 0.0, "atoms_near": "N 0.61 2.01 -1.30; N -0.06 -0.58 -2.52; B -0.16 -2.69 0.60; W -0.84 -2.40 -1.64; B -1.84 1.87 1.54; W -0.94 0.07 2.92; W 2.32 2.00 -0.28; W 0.95 -1.69 2.53; N 2.55 -0.58 -1.87; W -2.57 1.89 -0.63; W -2.06 -2.27 1.24; W 1.51 0.91 -2.81; W -0.39 3.35 -0.05; W -3.18 -0.81 -0.95; N 2.56 -1.96 1.41; W -1.78 0.20 -3.10"}, "host_atoms_displaced_over_1_Å_at_the_start": {"B": 1, "N": 1, "W": 1}, "rise_in_the_cell's_pressure_on_insertion_GPa": 6.0, "estimated_change_at_a_relaxed_volume_eV": {"solution_energy": -0.5}}}, {"cell": 2, "solution_energy_eV": {"r²SCAN": 1.76, "PBEsol": 1.31, "RPBE": 1.71}, "barrier_eV": {"r²SCAN": 2.49, "PBEsol": 2.71, "RPBE": 2.36}, "top_over_the_element_eV": {"r²SCAN": 4.25, "PBEsol": 4.03, "RPBE": 4.08}, "end_over_start_eV": {"r²SCAN": 2.34, "PBEsol": 2.66, "RPBE": 2.1}, "log10_of_the_hop's_rate_per_s": {"100 °C": {"r²SCAN": -20.7, "PBEsol": -23.8, "RPBE": -19.0, "spread": 4.8}, "400 °C": {"r²SCAN": -5.5, "PBEsol": -7.2, "RPBE": -4.6, "spread": 2.6}}, "in_r²SCAN": {"start's_distance_from_the_void_Å": 1.6, "at_the_start": {"neighbours": {"B": {"count": 3, "shortest_Å": 2.8, "mean_Å": 2.91}, "N": {"count": 3, "shortest_Å": 2.34, "mean_Å": 2.59}, "W": {"count": 15, "shortest_Å": 2.75, "mean_Å": 3.5}}, "charge_e": 1.42, "volume_Å³": 18.0, "moment_μB": 0.0, "atoms_near": "N -1.57 -1.34 -1.10; N 0.02 0.21 2.62; W 1.54 1.41 1.79; B -1.61 1.89 -1.31; N -2.37 0.60 1.39; B 1.62 -1.98 1.25; W 0.24 -2.03 -2.02; B 0.30 -2.99 0.69; W 0.40 3.01 -0.54; W -0.21 -1.82 2.55; W -1.76 -0.10 -2.72; W -2.08 2.49 0.76; W -3.27 -0.79 0.07; B -0.18 3.02 1.73; W 3.40 -0.88 0.41; W 2.69 -0.48 -2.25"}, "host_atoms_displaced_over_1_Å_at_the_start": {"B": 2, "N": 4, "W": 9}, "rise_in_the_cell's_pressure_on_insertion_GPa": 4.54, "estimated_change_at_a_relaxed_volume_eV": {"solution_energy": -0.33, "barrier": -0.57}, "at_the_top": {"neighbours": {"B": {"count": 2, "shortest_Å": 2.85, "mean_Å": 2.91}, "N": {"count": 4, "shortest_Å": 2.29, "mean_Å": 2.78}, "W": {"count": 14, "shortest_Å": 2.49, "mean_Å": 3.54}}, "charge_e": 1.35, "volume_Å³": 19.4, "moment_μB": 0.0, "atoms_near": "N -1.00 0.47 -2.01; W 1.47 0.16 2.01; N -1.85 1.98 0.77; B 2.55 -1.12 0.61; N -2.54 -1.24 -0.66; B 1.57 -2.49 0.28; W 0.82 -0.33 -2.82; W -2.81 0.90 -0.68; N 0.33 1.79 2.51; N -1.85 -0.25 2.74; W -1.47 -3.05 0.19; W -2.92 -1.11 1.33; W 1.54 2.89 0.99; W -0.72 -1.90 2.87; W -1.86 -1.36 -2.70; W 2.77 -1.71 -1.50"}, "moving_most_across_the_top": "B, 3.0 Å from the guest", "at_the_end": {"neighbours": {"B": {"count": 2, "shortest_Å": 2.71, "mean_Å": 2.85}, "N": {"count": 3, "shortest_Å": 2.37, "mean_Å": 2.67}, "W": {"count": 12, "shortest_Å": 2.58, "mean_Å": 3.38}}, "charge_e": 1.29, "volume_Å³": 19.4, "moment_μB": 0.0}, "jump_Å": 2.47, "neighbours_left_behind": 13, "other_atoms_that_moved_over_1_Å": ["B 1.8", "W 1.5"], "band": [[0.0, 0.0], [0.1, 0.74], [0.2, 0.89], [0.1, 0.2], [0.3, 0.05], [0.2, 0.45], [0.7, 1.01], [1.2, 1.91], [1.7, 2.64], [2.3, 2.44], [2.5, 2.44]], "band's_warnings": ["neb_end_point"], "moved_with_spin": false, "rise_in_the_cell's_pressure_from_start_to_top_GPa": 3.05}}, {"cell": 3, "took_the_site_of_a_host_atom": "W", "no_barrier": "The search confirmed no path to another well. That sets no bound on its barrier.", "solution_energy_eV": {"r²SCAN": -1.75, "PBEsol": -1.76, "RPBE": -1.56}, "in_r²SCAN": {"start's_distance_from_the_void_Å": 1.9, "at_the_start": {"neighbours": {"B": {"count": 2, "shortest_Å": 2.98, "mean_Å": 3.06}, "N": {"count": 4, "shortest_Å": 2.49, "mean_Å": 2.66}, "W": {"count": 14, "shortest_Å": 2.99, "mean_Å": 3.63}}, "charge_e": 1.66, "volume_Å³": 19.5, "moment_μB": 0.0, "atoms_near": "N 0.07 -2.46 -0.36; N -1.78 1.41 -1.05; N 1.99 -0.48 1.46; B -0.20 1.55 2.54; W 2.95 -0.27 -0.42; N 2.65 1.64 0.17; W -2.28 -1.77 -1.19; W -2.42 1.68 1.06; B -1.80 -2.11 1.45; W -0.48 2.78 -1.94; N -0.22 3.43 -0.07; W -1.63 -0.21 3.04; W 1.25 -0.03 3.28; B 2.22 -0.60 -2.73"}, "host_atoms_displaced_over_1_Å_at_the_start": {"B": 1, "N": 4, "W": 5}, "rise_in_the_cell's_pressure_on_insertion_GPa": 5.39, "estimated_change_at_a_relaxed_volume_eV": {"solution_energy": -0.43}}}, {"cell": 3, "doubts": ["Some of these results are doubtful; see the notes after them."], "solution_energy_eV": {"r²SCAN": 1.46, "PBEsol": 1.3, "RPBE": 1.43}, "barrier_eV": {"r²SCAN": 0.97, "PBEsol": 1.16, "RPBE": 0.89}, "top_over_the_element_eV": {"r²SCAN": 2.44, "PBEsol": 2.46, "RPBE": 2.32}, "end_over_start_eV": {"r²SCAN": -0.49, "PBEsol": -0.43, "RPBE": -0.5}, "log10_of_the_hop's_rate_per_s": {"100 °C": {"r²SCAN": -0.3, "PBEsol": -2.7, "RPBE": 0.9, "spread": 3.6}, "400 °C": {"r²SCAN": 5.9, "PBEsol": 4.5, "RPBE": 6.5, "spread": 2.0}}, "in_r²SCAN": {"start's_distance_from_the_void_Å": 1.2, "at_the_start": {"neighbours": {"B": {"count": 3, "shortest_Å": 2.85, "mean_Å": 2.92}, "N": {"count": 4, "shortest_Å": 2.45, "mean_Å": 2.64}, "W": {"count": 14, "shortest_Å": 2.83, "mean_Å": 3.35}}, "charge_e": 1.37, "volume_Å³": 17.2, "moment_μB": 0.0, "atoms_near": "N 0.81 -1.72 -1.55; N -0.23 -2.20 1.47; N -2.30 1.23 -0.61; N 0.29 2.26 1.58; W -1.06 1.55 -2.12; B 1.58 2.21 0.87; B 2.49 -1.43 0.66; W 1.08 -0.80 2.64; B -2.56 -1.48 -0.18; W -1.27 1.44 2.39; W 1.87 2.06 -1.41; W -1.91 -1.30 2.16; W -1.29 -2.25 -1.99; W 0.78 -3.18 0.03; W 0.88 -0.35 -3.15; W 2.95 -0.67 -1.48; W 3.18 0.68 1.16; N -0.76 -0.12 3.44; W -3.38 0.50 1.00"}, "host_atoms_displaced_over_1_Å_at_the_start": {"N": 2, "W": 2}, "rise_in_the_cell's_pressure_on_insertion_GPa": 5.37, "estimated_change_at_a_relaxed_volume_eV": {"solution_energy": -0.42, "barrier": -0.14}, "at_the_top": {"neighbours": {"B": {"count": 3, "shortest_Å": 2.72, "mean_Å": 2.93}, "N": {"count": 5, "shortest_Å": 2.59, "mean_Å": 2.71}, "W": {"count": 15, "shortest_Å": 2.84, "mean_Å": 3.45}}, "charge_e": 1.47, "volume_Å³": 17.5, "moment_μB": 0.0, "atoms_near": "N 0.90 -1.73 -1.71; N 0.38 2.16 1.44; N -2.23 1.14 -0.82; B 1.64 2.06 0.67; N -0.12 -2.44 1.20; W -0.89 1.49 -2.25; W 1.27 -1.15 2.29; B -2.47 -1.63 -0.42; N -0.49 -0.39 2.93; W -1.84 -1.64 1.83; B 2.64 -1.53 0.43; W 1.95 1.93 -1.59; W -1.12 -2.29 -2.25; W 0.98 -3.26 -0.22; W 3.28 0.57 0.95; W 0.96 -0.43 -3.35; W 0.02 3.53 -0.08; W -3.47 0.25 0.59; W -2.08 0.81 2.74; W 3.04 -0.74 -1.69"}, "moving_most_across_the_top": "W, 3.5 Å from the guest", "at_the_end": {"neighbours": {"B": {"count": 1, "shortest_Å": 2.64, "mean_Å": 2.64}, "N": {"count": 6, "shortest_Å": 2.32, "mean_Å": 2.56}, "W": {"count": 12, "shortest_Å": 2.93, "mean_Å": 3.37}}, "charge_e": 1.58, "volume_Å³": 16.6, "moment_μB": 0.0}, "jump_Å": 2.13, "neighbours_left_behind": 9, "other_atoms_that_moved_over_1_Å": ["W 2.0", "N 1.8", "N 1.4"], "band": [[0.0, 0.0], [0.1, 0.35], [0.2, 0.98], [0.3, 0.41], [0.4, 0.52], [0.5, 0.14], [1.0, -0.42], [1.7, -0.91], [1.9, -0.76], [1.9, -0.6], [2.1, -0.5]], "band's_warnings": ["neb_end_point"], "other_bands'_tops_eV": ["5.37 (to no well)"], "moved_with_spin": false, "rise_in_the_cell's_pressure_from_start_to_top_GPa": 0.84}, "notes_on_the_results": {"doubts": ["Between its ends the band dips 0.4 eV below both, so the barrier isn't that of leaving the lowest state on the way."]}}], "run_times": ["a search for paths on the learned potential PET-MAD-S 1.6 (111 atoms): 8,146 s on 16 vCPUs (AMD EPYC).", "r²SCAN relaxations and elastic bands in our DFT code, for a guest in a void, 10 runs (111 atoms): 16 to 184 s each on one H100.", "searches for saddles and their ends with a learned potential, and not DFT, 8 runs (111 atoms): 3 to 44 s each on one shared H100.", "a search for paths on the learned potential PET-MAD-S 1.6, 6 runs (111 atoms): 440 to 1,413 s each on 4 vCPUs (AMD EPYC).", "searches for lower electronic states, and single points in r²SCAN, PBEsol and RPBE, in our DFT code, 6 runs (111 atoms): 32 to 98 s each on one H100.", "r²SCAN relaxation of an element's crystal in our DFT code (4 atoms): 338 s on 8 vCPUs (AMD EPYC).", "PBEsol relaxation of an element's crystal in our DFT code (4 atoms): 19 s on 8 vCPUs (AMD EPYC).", "RPBE relaxation of an element's crystal in our DFT code (4 atoms): 20 s on 8 vCPUs (AMD EPYC).", "searches for lower electronic states, and single points in r²SCAN, PBEsol and RPBE, in our DFT code, 3 runs (110 atoms): 34 to 39 s each on one H200."]}